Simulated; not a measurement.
{"formula": "Sr2Cu3O5", "space_group": "Immm", "property": "magnetic ordering temperature, exchange couplings and magnons", "method": {"name": "r²SCAN linear response, with a classical Monte Carlo", "program": "The DFT code and UppASD 6.0.2"}, "notes": ["The spins are turned slightly, with all the electrons free to relax, and the energy is mapped on E = −Σ J e·e over pairs of unit vectors, so a positive J favours parallel spins.", "The Curie–Weiss temperature is much rougher than an ordering temperature, and can have the wrong sign where couplings compete.", "A coupling's neighbours are the number of such pairs that an atom of its first site has, on average.", "An element's sites are numbered as they come in the structure.", "The remaining notes are on the crystal's structure and ground state.", "A real form can lie above another if it is made at high pressure or temperature. DFT can also misrank two forms, as r²SCAN puts rutile above anatase, and hcp Co above bcc.", "r²SCAN can choose the wrong magnetic order, or give one to a crystal that really has none."], "caution": "Some of these results are doubtful; see the notes after them.", "structure": {"cell": {"a": 3.409, "b": 3.902, "c": 18.587}, "sites": [["Sr", "4i", 0, 0, 0.3941], ["Cu", "2a", 0, 0, 0], ["Cu", "4i", 0, 0, 0.2112], ["O", "2d", 0.5, 0, 0.5], ["O", "4i", 0, 0, 0.1039], ["O", "4j", 0.5, 0, 0.2823]], "relaxed_in": "r²SCAN", "starting_structure": "a calculated one from the Materials Project"}, "values": {"neel_temperature_K": null, "mean_field_temperature_K": 393, "curie_weiss_temperature_K": -239, "model_keeps_the_order": true, "magnon_bandwidth_meV": 419, "fastest_magnon_speed_km_per_s": 160, "mean_spins_with_what_they_induce_μB": {"Cu1": 0.58, "Cu2": 0.71}, "chief_couplings": [{"pair": "Cu2–Cu2", "distance_Å": 2.96, "neighbours": 4, "spins": "half opposed", "J_meV": 1.1}, {"pair": "Cu2–Cu2", "distance_Å": 3.41, "neighbours": 2, "spins": "opposed", "J_meV": -0.02}, {"pair": "Cu2–Cu2", "distance_Å": 3.9, "neighbours": 2, "spins": "opposed", "J_meV": -31.6}, {"pair": "Cu1–Cu1", "distance_Å": 3.41, "neighbours": 2, "spins": "opposed", "J_meV": -0.5}, {"pair": "Cu1–Cu1", "distance_Å": 3.9, "neighbours": 2, "spins": "opposed", "J_meV": -25.8}, {"pair": "Cu1–Cu1", "distance_Å": 7.8, "neighbours": 2, "spins": "parallel", "J_meV": -2.5}, {"pair": "Cu1–Cu2", "distance_Å": 3.93, "neighbours": 2, "spins": "opposed", "J_meV": -11.5}, {"pair": "Cu1–Cu2", "distance_Å": 5.54, "neighbours": 4, "spins": "parallel", "J_meV": 7.6}, {"pair": "Cu1–Cu2", "distance_Å": 8.74, "neighbours": 4, "spins": "opposed", "J_meV": -3.1}]}, "ground_state": {"method": "r²SCAN", "program": "dft", "energy_above_hull_meV_per_atom": 46, "magnetic_order": "antiferromagnetic"}, "notes_on_the_results": {"notes": ["In this calculation it is an insulator.", "All of one atom's couplings add up to: Cu1 +113, Cu2 +94.4 meV. In such a sum each counts as positive where it favours this order. The model fades them out between 7 and 14 Å, and each sum is of the faded ones, though the chief couplings are given whole. In the model, parallel spins lie 81 meV per spin above this order, with the structure held.", "This order isn't quite stable in the model, but cooling it in UppASD finds nothing that is lower by a thousandth of its energy.", "In a classical Monte Carlo (UppASD) it orders at 119 K, against 393 K in mean field. Its couplings of over a twentieth of the strongest join the spins only into chains. The Monte Carlo's figure then rests on what little holds the order together, and on the shape of the sample that was simulated, so it isn't given as a value. Whether and where the real crystal orders would also depend on quantum fluctuations and on the anisotropy, which is left out.", "The magnons are from linear spin-wave theory without anisotropy. The long waves' speed in the slowest direction couldn't be settled.", "The response is on a k-mesh of 135 points, with a smearing of 0.05 eV.", "With the same couplings, quantum spins that all had one S would have mean-field and Curie–Weiss temperatures (S + 1)/S times as large as these classical ones. But the model's moments differ in size, and if the real spins do too, no such factor holds.", "On Cu, r²SCAN's magnons are probably too high, as Sr₂CuO₂Cl₂'s are by nearly half.", "The remaining notes are on the crystal's structure and ground state.", "Another structure of this formula, one from the Materials Project in space group Cmmm, lies 38 meV per atom below the crystal.", "Without a U, the gap in r²SCAN of a compound with moments on an open d shell can be several times too narrow."]}, "run_times": {"this_property": ["r²SCAN single point (20 atoms, 72 k-points, spin-polarised, light settings): 14 s on 16 vCPUs (Intel Xeon).", "r²SCAN single point with exchange couplings (20 atoms, 135 k-points, spin-polarised): 3.9 min on 16 vCPUs (Intel Xeon).", "UppASD, classical Heisenberg Monte Carlo temperature scan with the model's ground state and spin waves (6 spins and 830 couplings per cell, supercells of some thousands of spins): 3.8 min on 2 vCPUs (AMD EPYC).", "Together these used 74 vCPU-minutes."]}}